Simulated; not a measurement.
{"material": "amorphous SiO₂/largely crystalline HfO₂ with an oxide layer of 50% Be and 50% P", "family": "dipole layers between amorphous silica and largely crystalline hafnia", "design": {"dopant": "Be", "codopant": "P", "share": 50}, "added_cations_1e14_per_cm2": {"Be": 3.63, "P": 3.63}, "method": "Learned potentials made this structure. NEP89 quenched the two films, and PET-MAD relaxed them, and then, with every mass set to 25 u, melted the middle of the stack at 5000 K, held it at 3200 K for 4.5 ps, cooled it to 1400 K in 9 ps and then to 100 K, and relaxed it. r²SCAN at 500 eV (PAW, Γ point, dipole correction) then relaxed it for up to 12 steps, towards 0.12 eV/Å. Atoms tagged 0 stayed where the potentials put them, and those tagged 2 moved as one body. The undoped stacks' and crystalline oxides' values were calculated beforehand in the DFT code, with the same PAW files. A threshold shift is the vacuum step of a blank, which is the same stack with a layer of HfO₂, less this stack's. In trials with P alone, no chain of bonds joined the silica to the hafnia in 3 of 16 cells. The shift of such a cell is that of two separate faces with the oxide between them, and not of a bonded gate stack.", "check_against_measurements": "This method missed its check: for six elements, differences between mean shifts were 0.32 V off, where 0.25 was allowed and predicting no change gives 0.44. That supports a large change's direction, and not its size. The other quantities are unchecked. No measured shift was compared for Be. No measured shift was compared for P.", "limits": "There is no silicon channel, gate metal or fixed charge, and the layer was put at the interface by hand. The potentials have no explicit long-range electrostatics. PET-MAD's energies favour large dipoles more than r²SCAN's do, so it probably exaggerates differences between layers. The slab's free faces can set its gap. The melt's height is fixed by an assumed volume for each oxide, which the added thickness mostly repeats.", "note": "This is one small glass. Its step scatters from glass to glass by 0.6 to 1.2 V, depending on the layer, so only the mean of many is a prediction. A state's shares are as the DFT code divides it among the atoms, and another division would give other shares.", "zero_of_the_shifts": "The blank only adds HfO₂ to HfO₂, which should shift nothing, yet its vacuum step lies 0.26 ± 0.05 V from that of the stack with no layer, for an unknown cause. So the zero of these shifts is unsure by about that much, and those from the blank were mostly more negative than the measured ones. This layer's mean shift is negative from the blank and positive from the stack with no layer, so the calculation doesn't show which way it moves a threshold.", "threshold_shift_of_all_cells_V": {"mean": -0.254, "standard_error": 0.106, "cells": 126, "mean_from_the_stack_with_no_layer": 0.026}, "r2SCAN": {"vacuum_step_hafnia_less_silica_eV": -1.992, "slab_gap_eV": 3.586, "highest_filled_state_shares": {"Si": 0.03, "O": 0.94, "Hf": 0.0, "P": 0.0, "Be": 0.03}, "lowest_empty_state_shares": {"Si": 0.0, "O": 0.39, "Hf": 0.61, "P": 0.0, "Be": 0.0}, "threshold_shift_V": 0.139, "largest_force_left_eV_per_angstrom": 0.253, "dopants": {"Be": {"effective_coordination_number": 3.45, "oxygen_bond_angstrom": 1.593, "share_of_its_oxygens_on_Si": 0.58, "share_of_its_oxygens_on_Hf": 0.17}, "P": {"effective_coordination_number": 3.91, "oxygen_bond_angstrom": 1.536, "share_of_its_oxygens_on_Si": 0.0, "share_of_its_oxygens_on_Hf": 0.75}}, "Si_O_Si_bridges": 45, "oxygens_on_one_Si": 6, "O_O_bonds": 0}, "structure_from_the_learned_potentials": {"cell_angstrom": [10.5, 10.5, 29.0], "elements": "Si Si Si O O O O O Si O O O O O O O O O Si O Si O O O Si O O O O O Si O Si O O Si Si O Si Si Si O O O Si O O O Si O O Si O Si Si O O O O O O O O Si O O O Si Si O Si Si Hf O O Hf Hf O Hf O O O O O O Hf O Hf O Hf Hf O O Hf Hf O O O O Hf O O Hf O O O O Hf Hf Hf O Hf O O O O O Hf O O O O O Hf O Hf Hf O Hf O O O Hf O Hf O O O O O Hf O O O O O P O Be O O Be O P O O P Be Be O P O O O O O", "tags": "1010001100100101101101001010101101011000111101100110110100011001010110001221222122211212222212121222111211211122111121211121212211112222212111211111111111111111111111", "positions_angstrom": [[6.258, 7.503, 10.962], [5.356, 6.507, 5.885], [5.508, 1.642, 9.3], [4.18, 5.397, 5.724], [1.628, 4.806, 5.652], [1.114, 8.47, 7.819], [4.966, 2.521, 10.556], [7.129, 3.711, 11.189], [8.049, 5.33, 6.097], [6.78, 2.412, 8.55], [10.258, 0.476, 12.188], [6.089, 2.103, 6.033], [2.906, 4.525, 7.948], [5.98, 2.2, 13.147], [0.042, 10.028, 6.02], [9.502, 3.008, 11.906], [7.138, 6.318, 10.442], [6.75, 5.894, 5.292], [2.948, 5.612, 9.18], [7.097, 8.78, 11.476], [1.043, 8.726, 6.227], [5.4, 8.149, 9.765], [2.514, 9.02, 5.668], [9.442, 9.755, 8.353], [0.439, 1.869, 9.459], [4.476, 9.098, 7.571], [3.523, 8.55, 13.993], [7.927, 3.803, 6.605], [2.085, 9.978, 12.45], [8.487, 1.21, 6.802], [10.099, 4.119, 10.887], [1.561, 1.082, 10.331], [0.017, 8.71, 8.977], [0.13, 5.246, 11.911], [3.513, 2.834, 6.011], [1.026, 10.424, 11.343], [9.136, 1.456, 11.541], [0.571, 7.324, 5.566], [4.574, 1.642, 6.384], [4.758, 7.742, 8.405], [5.807, 3.128, 11.891], [9.431, 1.465, 9.94], [5.96, 0.262, 10.059], [5.47, 10.249, 12.797], [0.358, 5.767, 6.006], [0.656, 3.434, 9.843], [0.657, 9.194, 10.356], [5.62, 6.753, 7.468], [9.351, 6.058, 8.531], [1.663, 6.017, 10.118], [9.058, 4.866, 9.738], [4.083, 9.208, 5.99], [4.127, 5.226, 10.219], [1.448, 6.165, 11.743], [9.804, 0.37, 7.224], [9.679, 7.383, 9.344], [4.896, 7.964, 5.266], [0.142, 5.61, 7.626], [4.504, 1.344, 7.989], [7.738, 0.802, 11.877], [5.003, 4.389, 12.548], [0.369, 1.413, 7.929], [4.37, 0.25, 5.567], [4.274, 5.575, 11.812], [9.456, 5.36, 5.27], [2.791, 5.624, 12.45], [3.315, 7.041, 8.572], [1.964, 8.694, 13.439], [6.511, 10.303, 11.536], [8.207, 6.273, 7.417], [3.06, 4.377, 6.325], [7.349, 2.369, 7.014], [4.207, 5.675, 16.353], [9.933, 5.178, 23.678], [6.436, 7.985, 23.733], [8.034, 10.448, 19.381], [1.187, 9.136, 23.302], [9.935, 10.428, 23.679], [8.184, 3.886, 23.307], [1.549, 5.872, 17.794], [1.185, 7.666, 21.912], [1.183, 5.142, 21.72], [2.934, 5.179, 23.674], [9.896, 0.496, 19.974], [6.469, 1.1, 20.068], [2.935, 1.303, 22.204], [1.099, 1.084, 17.981], [8.187, 9.135, 23.307], [6.432, 2.736, 23.734], [6.434, 1.299, 22.209], [1.184, 3.886, 23.302], [8.182, 2.415, 21.92], [6.342, 3.842, 19.604], [2.936, 6.552, 22.204], [6.833, 7.482, 18.408], [4.693, 10.392, 21.721], [6.296, 9.186, 19.436], [2.936, 7.989, 23.729], [4.69, 5.143, 21.722], [4.685, 3.886, 23.304], [2.934, 1.161, 19.99], [9.243, 2.003, 15.742], [9.819, 8.3, 16.599], [8.185, 7.665, 21.918], [6.127, 8.329, 16.692], [3.235, 7.45, 16.409], [8.184, 5.139, 21.724], [2.71, 7.667, 18.323], [2.949, 2.558, 18.382], [1.255, 10.325, 19.442], [4.687, 7.667, 21.916], [9.933, 1.3, 22.206], [3.136, 3.883, 19.961], [1.168, 3.427, 18.57], [4.749, 6.569, 18.181], [6.446, 6.402, 20.13], [8.184, 10.39, 21.724], [10.169, 2.515, 17.494], [6.434, 5.176, 23.681], [8.59, 8.693, 18.268], [0.176, 4.173, 16.384], [6.217, 8.276, 14.187], [1.183, 10.392, 21.72], [8.113, 4.782, 19.595], [9.938, 7.988, 23.73], [4.798, 0.009, 19.62], [4.688, 9.136, 23.304], [1.183, 2.415, 21.912], [1.283, 5.036, 19.704], [4.51, 0.984, 17.801], [4.187, 4.126, 17.649], [9.98, 5.871, 20.06], [6.436, 6.55, 22.208], [4.685, 2.417, 21.914], [9.934, 6.551, 22.205], [6.435, 10.426, 23.682], [2.936, 10.429, 23.672], [9.057, 3.202, 18.9], [2.933, 2.738, 23.728], [0.902, 8.66, 18.169], [4.813, 4.982, 19.587], [7.235, 0.604, 15.038], [9.935, 2.738, 23.731], [3.182, 9.222, 19.434], [5.079, 6.991, 12.004], [2.932, 2.04, 16.341], [1.049, 5.408, 16.331], [0.225, 6.596, 15.891], [7.543, 4.906, 10.465], [8.175, 7.496, 15.6], [7.945, 5.922, 18.016], [5.893, 0.982, 14.034], [3.119, 9.962, 16.466], [3.835, 0.799, 16.318], [1.239, 7.572, 12.498], [5.962, 6.156, 15.496], [6.644, 7.584, 15.44], [2.826, 8.727, 15.521], [4.981, 8.963, 13.553], [1.298, 8.79, 14.91], [8.398, 0.737, 15.945], [4.767, 0.8, 15.166], [2.346, 5.127, 15.57], [8.116, 0.823, 17.526], [9.377, 10.031, 15.818], [2.762, 6.472, 20.006]]}, "structure_after_r2SCAN": {"cell_angstrom": [10.5, 10.5, 29.0], "elements": "Si Si Si O O O O O Si O O O O O O O O O Si O Si O O O Si O O O O O Si O Si O O Si Si O Si Si Si O O O Si O O O Si O O Si O Si Si O O O O O O O O Si O O O Si Si O Si Si Hf O O Hf Hf O Hf O O O O O O Hf O Hf O Hf Hf O O Hf Hf O O O O Hf O O Hf O O O O Hf Hf Hf O Hf O O O O O Hf O O O O O Hf O Hf Hf O Hf O O O Hf O Hf O O O O O Hf O O O O O P O Be O O Be O P O O P Be Be O P O O O O O", "tags": "1010001100100101101101001010101101011000111101100110110100011001010110001221222122211212222212121222111211211122111121211121212211112222212111211111111111111111111111", "positions_angstrom": [[6.359, 7.358, 10.812], [5.356, 6.507, 5.885], [5.559, 1.553, 9.257], [4.18, 5.397, 5.724], [1.628, 4.806, 5.652], [1.114, 8.47, 7.819], [5.037, 2.292, 10.606], [7.013, 3.796, 11.234], [8.049, 5.33, 6.097], [6.78, 2.412, 8.55], [10.319, 0.524, 12.19], [6.089, 2.103, 6.033], [2.906, 4.525, 7.948], [6.072, 2.121, 13.208], [0.042, 10.028, 6.02], [9.443, 3.02, 11.865], [7.165, 6.249, 10.037], [6.75, 5.894, 5.292], [2.971, 5.598, 9.158], [7.29, 8.626, 11.225], [1.043, 8.726, 6.227], [5.296, 8.091, 9.838], [2.514, 9.02, 5.668], [9.442, 9.755, 8.353], [0.502, 1.869, 9.446], [4.476, 9.098, 7.571], [3.655, 8.392, 13.709], [7.927, 3.803, 6.605], [2.12, 9.99, 12.44], [8.487, 1.21, 6.802], [10.132, 4.105, 10.874], [1.629, 1.089, 10.314], [0.017, 8.71, 8.977], [0.209, 5.191, 11.918], [3.513, 2.834, 6.011], [1.066, 10.449, 11.324], [9.178, 1.451, 11.508], [0.571, 7.324, 5.566], [4.574, 1.642, 6.384], [4.758, 7.742, 8.405], [5.797, 3.006, 11.924], [9.5, 1.456, 9.924], [6.132, 0.13, 9.818], [5.645, 10.135, 12.517], [0.358, 5.767, 6.006], [0.711, 3.424, 9.859], [0.658, 9.236, 10.341], [5.62, 6.753, 7.468], [9.351, 6.058, 8.531], [1.672, 5.971, 10.071], [9.097, 4.824, 9.734], [4.083, 9.208, 5.99], [4.137, 5.116, 10.175], [1.495, 6.142, 11.679], [9.804, 0.37, 7.224], [9.713, 7.368, 9.36], [4.896, 7.964, 5.266], [0.142, 5.61, 7.626], [4.504, 1.344, 7.989], [7.789, 0.73, 11.732], [4.791, 4.141, 12.569], [0.369, 1.413, 7.929], [4.37, 0.25, 5.567], [4.338, 5.435, 11.76], [9.456, 5.36, 5.27], [2.879, 5.73, 12.392], [3.315, 7.041, 8.572], [2.083, 8.61, 13.27], [6.678, 10.136, 11.273], [8.207, 6.273, 7.417], [3.06, 4.377, 6.325], [7.349, 2.369, 7.014], [4.518, 5.096, 15.799], [10.326, 4.586, 23.191], [6.829, 7.393, 23.246], [8.448, 9.901, 18.924], [1.58, 8.544, 22.815], [10.328, 9.836, 23.192], [8.577, 3.294, 22.82], [1.78, 5.426, 17.338], [1.578, 7.074, 21.425], [1.576, 4.55, 21.233], [3.327, 4.586, 23.187], [10.3, -0.054, 19.523], [6.852, 0.521, 19.588], [3.328, 0.711, 21.717], [1.489, 0.572, 17.55], [8.58, 8.543, 22.82], [6.825, 2.144, 23.247], [6.827, 0.707, 21.722], [1.577, 3.294, 22.815], [8.575, 1.823, 21.433], [6.73, 3.307, 19.039], [3.329, 5.96, 21.717], [7.234, 6.95, 17.914], [5.086, 9.8, 21.234], [6.725, 8.59, 19.043], [3.329, 7.396, 23.242], [5.083, 4.551, 21.235], [5.078, 3.294, 22.817], [3.347, 0.581, 19.51], [9.761, 1.488, 15.234], [10.203, 7.852, 16.051], [8.578, 7.073, 21.431], [6.408, 7.92, 16.34], [3.499, 6.829, 15.89], [8.577, 4.547, 21.237], [3.079, 7.116, 17.839], [3.352, 1.998, 17.91], [1.657, 9.765, 18.972], [5.08, 7.075, 21.429], [10.326, 0.708, 21.72], [3.511, 3.305, 19.478], [1.631, 2.949, 17.935], [5.089, 5.997, 17.641], [6.817, 5.842, 19.627], [8.577, 9.798, 21.237], [10.546, 1.996, 17.06], [6.827, 4.584, 23.194], [8.959, 8.222, 17.771], [0.332, 3.744, 15.991], [6.414, 8.122, 13.882], [1.576, 9.8, 21.233], [8.494, 4.264, 19.112], [10.331, 7.396, 23.243], [5.205, -0.631, 19.172], [5.081, 8.544, 22.818], [1.576, 1.823, 21.426], [1.636, 4.476, 19.2], [4.997, 0.402, 17.365], [4.541, 3.566, 17.14], [10.37, 5.366, 19.612], [6.829, 5.958, 21.721], [5.078, 1.825, 21.427], [10.327, 5.959, 21.718], [6.828, 9.834, 23.196], [3.329, 9.837, 23.185], [9.573, 2.725, 18.561], [3.326, 2.146, 23.241], [1.265, 8.147, 17.722], [5.184, 4.426, 19.064], [7.505, 0.438, 14.751], [10.328, 2.146, 23.244], [3.572, 8.616, 19.026], [5.388, 6.656, 11.935], [3.371, 1.342, 15.872], [1.294, 4.906, 15.884], [0.541, 6.11, 15.346], [7.532, 4.849, 10.364], [8.413, 7.092, 15.153], [8.378, 5.415, 17.535], [6.175, 0.726, 13.76], [3.508, 9.286, 16.296], [4.234, 0.1, 15.994], [1.239, 7.586, 12.336], [6.196, 5.846, 14.974], [6.885, 7.266, 15.013], [3.09, 8.197, 15.217], [5.148, 9.067, 13.578], [1.485, 8.487, 14.794], [8.782, 0.341, 15.498], [5.105, -0.107, 14.786], [2.589, 4.506, 15.176], [8.675, 0.448, 17.112], [9.54, 9.525, 15.258], [3.13, 5.885, 19.506]]}, "run_times": ["melt and quench of 2 cells with the learned potential PET-MAD, 64 runs (166 atoms): 2,256 to 5,092 s each on 4 vCPUs (AMD EPYC, Intel Xeon).", "r²SCAN relaxation, 126 runs (166 atoms): 120 to 810 s each on 16 vCPUs (AMD EPYC, Intel Xeon).", "HSE06 single point, 4 runs (166 atoms): 592 to 668 s each on 16 vCPUs (AMD EPYC, Intel Xeon)."]}